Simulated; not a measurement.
{"formula": "Ni2Pt3Ga3", "space_group": "P6_3/mcm", "property": "plasma frequency and Fermi velocity", "method": {"name": "r²SCAN", "program": "The DFT code and BoltzTraP2 26.3.1", "known_error": "In our tests on 28 metals, its plasma frequencies missed the measured ones by 13% in the median and were mostly too high, most of all in the magnets Fe and FeSn, at 1.7 and 2.6 times the measured."}, "notes": ["BoltzTraP2 interpolated the bands from 10179 irreducible k-points. The sums over the Fermi surface are at 300 K, without spin–orbit coupling. The plasma frequency is Drude's, unscreened. All electrons are taken to have one mean free path λ, which isn't calculated. Correlations that make electrons heavier are left out."], "structure": {"cell": {"a": 7.123, "c": 4.959}, "sites": [["Ni", "4d", "1/3", "2/3", 0], ["Pt", "6g", 0.2436, 0, 0.25], ["Ga", "6g", 0.5962, 0, 0.25]], "relaxed_in": "r²SCAN", "starting_structure": "a calculated one from the Alexandria database"}, "values": {"plasma_frequency_eV": 3.82, "rms_fermi_velocity_1e5_m_per_s": 4.46, "resistivity_times_mean_free_path_1e-16_ohm_m2": 16.0, "lowest_plasma_frequency_eV": 3.53, "highest_plasma_frequency_eV": 4.34, "resistivity_times_mean_free_path_along_best_axis_1e-16_ohm_m2": 12.9, "resistivity_times_mean_free_path_along_worst_axis_1e-16_ohm_m2": 18.2}, "ground_state": {"method": "r²SCAN", "program": "dft", "energy_above_hull_meV_per_atom": 100, "magnetic_order": "none"}, "notes_on_the_results": {"notes": ["The plasma frequency is 3.53 eV in the ab plane and 4.34 along c, with a root mean square of 3.82. On their own k-mesh, these sums have 0.38 states per eV and atom at the Fermi level.", "The resistivity times λ is 18.2 × 10⁻¹⁶ Ω m² in the ab plane and 12.9 along c, with a harmonic mean of 16.0."]}, "run_times": {"this_property": ["r²SCAN single point with band energies, 30 runs (16 atoms, 288 k-points): from 16 s (bands at 48 k-points) to 2.1 min (bands at 783 k-points) on 16 vCPUs (Intel Xeon), summing to 31 min.", "BoltzTraP2, band interpolation and Boltzmann transport, 5 runs (16 atoms, 8 bands): from 4 s (48 irreducible k-points) to 20 s (1,330 irreducible k-points) on 4 vCPUs (AMD EPYC), summing to 42 s.", "BoltzTraP2, band interpolation and Boltzmann transport, 2 runs (16 atoms, 8 bands): 78 s (3,591 irreducible k-points) and 11 min (10,179 irreducible k-points) on 32 vCPUs.", "Together these used 15 vCPU-hours."]}}